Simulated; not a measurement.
{"formula": "La5Ag2Zn", "space_group": "I4/mcm", "property": "relaxed structure and formation energy", "method": {"name": "r²SCAN", "program": "dft", "known_error": "On alloys and other crystals with few anions or none in our tests, it missed measured formation enthalpies by 0.05 eV per atom and volumes by 1.5% on average. Its competing phases and elements may have used any of our builds. Put on one zero, their energies agreed within 0.13 meV per atom in nine of ten, but about one magnetic run in fifty ended in another state."}, "notes": ["The hull is built from a list of measured and predicted phases of these elements, in the same method. Most of those were relaxed by a learned potential and then loosely by DFT, which in a few left the potential's cell as it was.", "In our tests the cohesive energies of 22 transition metals missed by 0.4 eV per atom on average, and a compound carries its elements' errors in proportion.", "The states at the Fermi level are averaged over about 0.1 eV.", "A label such as La1 counts that element's sites, in the structure's order.", "The formation energy is relative to double hcp La, fcc Ag and hcp Zn.", "Our list of phases has no other structure of this formula, so none was compared."], "caution": "Some of these results are doubtful; see the notes after them.", "structure": {"cell": {"a": 8.639, "c": 12.612}, "sites": [["La", "4c", 0, 0, 0], ["La", "16l", 0.1619, 0.6619, 0.1552], ["Ag", "8h", 0.3729, 0.8729, 0], ["Zn", "4a", 0, 0, 0.25]], "relaxed_in": "r²SCAN", "before_relaxation": {"source": "a guess, made by putting other elements into a known structure and scaling its cell", "space_group": "I4/mcm", "cell": {"a": 7.983, "c": 14.629}, "sites": [["La", "4c", 0, 0, 0], ["La", "16l", 0.1667, 0.6667, 0.14], ["Ag", "8h", 0.385, 0.885, 0], ["Zn", "4a", 0, 0, 0.25]]}}, "values": {"formation_energy_eV_per_atom": -0.189, "energy_above_hull_meV_per_atom": 36, "cohesive_energy_eV_per_atom": 3.55, "band_gap_eV": 0.0, "states_at_fermi_level_per_eV_per_atom": 1.18, "unenhanced_sommerfeld_coefficient_mJ_per_K2_per_mol_of_atoms": 2.77, "density_g_per_cm3": 6.88, "volume_Å3_per_atom": 29.41, "magnetic_order": "ferromagnetic", "kind_of_order_is_decided_in_this_method": false, "net_moment_μB_per_formula_unit": 0.57, "dimensions_of_bonding": 3, "is_polar": false, "nearest_neighbours_Å": {"Ag–Ag": 3.11, "La–Zn": 3.15, "La–Ag": 3.19}, "neighbours": {"La1": "2 Zn at 3.15 Å, 4 Ag at 3.40 Å and 8 La at 3.78 Å", "La2": "3 Ag (2 at 3.19 and 1 at 3.24 Å), 7 La (1 at 3.22 and 6 at 3.68 to 3.96 Å) and 2 Zn at 3.45 Å", "Ag": "1 Ag at 3.11 Å and 8 La (4 at 3.19, 2 at 3.24 and 2 at 3.40 Å)", "Zn": "10 La (2 at 3.15 and 8 at 3.45 Å)"}, "lowest_mixture_of_other_formulas": [{"formula": "La2Ag", "space_group": "Pnma", "share_of_atoms": 0.375, "formation_energy_eV_per_atom": -0.181, "structure_is_by_analogy": true}, {"formula": "La2Zn", "space_group": "I4/mmm", "share_of_atoms": 0.375, "formation_energy_eV_per_atom": -0.242, "structure_is_by_analogy": true}, {"formula": "LaAg", "space_group": "Pnma", "share_of_atoms": 0.25, "formation_energy_eV_per_atom": -0.268, "structure_is_by_analogy": true}], "energy_above_that_mixture_meV_per_atom": 36}, "notes_on_the_results": {"notes": ["DFT reaches this structure both by itself and after a learned potential has taken the relaxation's first steps. No distortion of lower symmetry was looked for, except any that an order of spins or orbitals brings, so the crystal may be unstable against one.", "The crystal's relaxation moved far from the starting structure.", "The magnetic order is undecided, since the lowest states are too close to rank with confidence. DFT often gives a metal weak moments that the real one lacks, so this one's may not be real."]}, "run_times": {"relaxation_and_ground_state": ["The learned potential PET-MAD, first guess at the structure, which DFT may not use (16 atoms): 15 s on 4 vCPUs (AMD EPYC).", "r²SCAN single point, 8 runs (16 atoms): from 12 s (75 k-points, light settings) to 2.2 min (3×3×3 k-mesh, spin-polarised) on 4 vCPUs, summing to 7.0 min.", "r²SCAN single point, 4 runs (spin-polarised): from 14 s (16 atoms, 75 k-points, light settings) to 44 s (32 atoms, 32 k-points, light settings) on 16 vCPUs, summing to 2.0 min.", "r²SCAN relaxation, 4 runs (16 atoms, spin-polarised): from 26 s (72 k-points, 3 steps) to 61 s (5×5×5 k-mesh, 7 steps) on 16 vCPUs (AMD EPYC), summing to 2.6 min.", "r²SCAN single point with band energies (16 atoms, 200 k-points, bands at 61 k-points, spin-polarised): 74 s on 16 vCPUs (AMD EPYC).", "Together these used 2.1 vCPU-hours."]}}